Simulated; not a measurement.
{"formula": "C8H20Cu3N2O14P4", "space_group": "P-1", "property": "Bader charges", "method": {"name": "r²SCAN+rVV10, with Bader's analysis of the density", "program": "our DFT code", "known_error": "In our tests on over 100 crystals, our DFT code's and VASP's mean charges of an element differed by 0.01 e in the median, and by about 0.3 e at most, in perchlorates, where our DFT code's match a calculation with all the electrons."}, "notes": ["Sites are numbered by element in the order of the structure's list, and are given only where an element's atoms differ by 0.05 e or more.", "A Bader charge is not an oxidation state: in a salt it's usually smaller, and in an alloy it also counts how the atoms share the space.", "Our own script averages the atoms' charges, and gives any maximum of the density on a bond between two like atoms of a non-metal or metalloid to those atoms.", "The remaining notes are on the crystal's structure and ground state.", "r²SCAN binds monovalent Cu in oxides too weakly against divalent Cu and the metal, by about 0.1 eV for each Cu atom in our test against measurement. So it makes Cu₂O unstable against CuO and Cu, though the real one is stable.", "Without a U, the gap in r²SCAN+rVV10 of a compound with moments on an open d shell can be several times too narrow.", "r²SCAN+rVV10 can choose the wrong magnetic order, or give one to a crystal that really has none."], "caution": "The crystal's structure or ground state is in some doubt; see the notes after the results.", "values": {"mean_charges_e": {"N": -1.14, "H": 0.21, "Cu": 1.26, "C": -0.03, "P": 3.63, "O": -1.43}, "charges_of_unlike_sites_e": {"H1": 0.09, "H2": 0.62, "H3": 0.53, "H4": 0.51, "H5": 0.07, "H6": 0.08, "H7": 0.13, "H8": 0.03, "H9": 0.03, "H10": 0.03, "C1": -0.69, "C2": 0.3, "C3": 0.28, "C4": -0.02, "O1": -1.47, "O2": -1.48, "O3": -1.48, "O4": -1.46, "O5": -1.48, "O6": -1.16, "O7": -1.46}, "mean_basin_volumes_Å3": {"N": 10.8, "H": 5.2, "Cu": 11.0, "C": 8.5, "P": 3.4, "O": 15.8}}, "structure": {"cell": {"a": 6.958, "b": 8.062, "c": 9.111, "alpha": 112.83, "beta": 90.88, "gamma": 93.3}, "sites": [["N", "2i", 0.3491, 0.6151, 0.0722], ["H", "2i", 0.1697, 0.4236, 0.8889], ["H", "2i", 0.1924, 0.4357, 0.582], ["H", "2i", 0.2707, 0.7258, 0.0811], ["H", "2i", 0.2958, 0.572, 0.159], ["H", "2i", 0.3568, 0.5359, 0.8253], ["H", "2i", 0.4006, 0.2495, 0.965], ["H", "2i", 0.4333, 0.2219, 0.7636], ["H", "2i", 0.4808, 0.1776, 0.2142], ["H", "2i", 0.4662, 0.839, 0.6016], ["H", "2i", 0.5217, 0.3772, 0.3895], ["Cu", "1a", 0, 0, 0], ["Cu", "2i", 0.1467, 0.7667, 0.5001], ["C", "2i", 0.2473, 0.2333, 0.3789], ["C", "2i", 0.321, 0.4727, 0.9087], ["C", "2i", 0.4448, 0.3178, 0.8871], ["C", "2i", 0.4593, 0.2385, 0.3422], ["P", "2i", 0.1037, 0.3521, 0.2843], ["P", "2i", 0.1422, 1, 0.3042], ["O", "2i", 0.0719, 0.9893, 0.6626], ["O", "2i", 0.1011, 0.2495, 0.1041], ["O", "2i", 0.0964, 0.6405, 0.6443], ["O", "2i", 0.1739, 0.9221, 0.1228], ["O", "2i", 0.2018, 0.5413, 0.3257], ["O", "2i", 0.221, 0.3079, 0.5477], ["O", "2i", 0.2544, 0.8928, 0.3776]], "relaxed_in": "r²SCAN+rVV10", "starting_structure": "a measured one from the Crystallography Open Database"}, "ground_state": {"method": "r²SCAN+rVV10", "program": "our DFT code", "energy_above_hull_meV_per_atom": 164, "magnetic_order": "ferrimagnetic", "kind_of_order_is_decided_in_this_method": false}, "notes_on_the_results": {"notes": ["The remaining notes are on the crystal's structure and ground state.", "The magnetic order is undecided, since the lowest states are too close to rank with confidence."]}, "run_times": {"this_property": ["Our DFT code, r²SCAN+rVV10 single point with Bader charges (51 atoms, 96 k-points, spin-polarised): 2.3 min on 16 vCPUs (AMD EPYC)."]}}